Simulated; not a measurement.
{"formula": "V2IrPd5", "space_group": "Amm2", "property": "Mössbauer parameters", "of": {"nucleus": "193Ir"}, "method": {"name": "r²SCAN", "program": "dft", "known_error": "These runs use the DFT code's usual PAW data, as the ground state did."}, "notes": ["The hyperfine field rests on the calculated magnetic order, leaves out its orbital and dipolar parts, which can be as large, and isn't given as a value. It has hardly been tested at this nucleus, and may be several times off.", "Spin–orbit coupling is left out, which can move the gradients at and beside Ir. In our tests it moved some heavy elements' by next to nothing, and Bi's in Bi₂Se₃ by over half.", "The gradients are those of the magnetic state, whose order, uneven filling of the orbitals or slight distortion can give a site a gradient or an asymmetry that the structure's symmetry forbids.", "The remaining notes are on the crystal's structure and ground state.", "r²SCAN can give a metal moments that are too large, or that the real one lacks, and can choose the wrong order."], "caution": "The crystal's structure or ground state is in some doubt; see the notes after the results.", "values": {"sites": {"Ir": {"isomer_shift_mm_per_s": 0.73, "quadrupole_splitting_mm_per_s": 1.25, "Vzz_1e21_V_per_m2": 7.96, "asymmetry": 0.3, "Vzz_axis": "along b (towards a neighbouring V)", "contact_hyperfine_field_T": null}}}, "structure": {"cell": {"a": 4.413, "b": 5.417, "c": 9.592}, "sites": [["V", "2a", 0, 0, 0], ["V", "2b", 0.5, 0, 0.3473], ["Ir", "2a", 0, 0, 0.4997], ["Pd", "2b", 0.5, 0, 0.8436], ["Pd", "4d", 0, 0.2469, 0.2527], ["Pd", "4e", 0.5, 0.2479, 0.0894]], "relaxed_in": "r²SCAN", "starting_structure": "a calculated one from the Open Quantum Materials Database"}, "ground_state": {"method": "r²SCAN", "program": "dft", "energy_above_hull_meV_per_atom": 56, "magnetic_order": "antiferromagnetic", "kind_of_order_is_decided_in_this_method": false}, "notes_on_the_results": {"notes": ["The parameters are for atoms at rest. Velocities are for the γ ray of 73 keV. The splitting has the sign of eQVzz, for the ground level's tabulated quadrupole moment Q of +751 mb (Stone, IAEA, INDC(NDS)-0833, 2021).", "At Ir the calculation gives a contact hyperfine field of size 15.5 T.", "By Löwdin's projections in the DFT code, Ir's d orbitals hold 8.01 electrons, and dxy + dx²−y² − (dxz + dyz)/2 − dz² is −0.01, with z along the axis of Vzz. These counts move charge from anions to cations, so they compare only between sites with like neighbours, and to about 0.03 electron. A positive imbalance makes Vzz more positive, but uneven p orbitals, which aren't counted, often outweigh it.", "The isomer shift is against Ir metal, from the density at the nucleus by a straight line that is fitted to the measured shifts of 7 sites. So few sites make the known error itself unsure, and five of them are complex ions, which we calculated in salts of our own choice.", "The remaining notes are on the crystal's structure and ground state.", "The magnetic order is undecided, since the lowest states are too close to rank with confidence.", "In its magnetic order, a distortion shifts atoms by up to 0.01 Å, which is averaged out in the structure that is given."]}, "run_times": {"this_property": ["r²SCAN single point with electric field gradients (16 atoms, 864 k-points, spin-polarised): 2.5 min on 16 vCPUs (Intel Xeon).", "r²SCAN single point with electric field gradients on a coarser k-mesh as a check (16 atoms, 405 k-points, spin-polarised): 1.7 min on 16 vCPUs (Intel Xeon).", "r²SCAN single point (16 atoms, 432 k-points, spin-polarised): 3.5 min on 16 vCPUs (AMD EPYC).", "Together these used 2.1 vCPU-hours."]}}